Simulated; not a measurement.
{"formula": "Y12Fe6Ge", "space_group": "Im-3", "property": "electric field gradients and quadrupole couplings", "method": {"name": "r²SCAN", "program": "dft", "known_error": "In our tests on 74 crystals, none a known magnet or with a U, 83 quadrupole couplings lay typically 10% from the measured ones, but small ones can be far off, and in four salts with nearly degenerate d orbitals Fe's Mössbauer splittings were mostly 1.6 to 3 times too large."}, "notes": ["The gradients are for atoms at rest. Vzz is the tensor's principal value of largest size.", "The gradients are those of the magnetic state, whose order, uneven filling of the orbitals or slight distortion can give a site a gradient or an asymmetry that the structure's symmetry forbids. Where it makes a site's atoms differ, the largest is given.", "The remaining notes are on the crystal's structure and ground state.", "r²SCAN puts the magnetic metals Cr, Fe and Co too low in energy beside many of their compounds, so one that has been made can seem unstable, most of all where that element is among its competing phases.", "r²SCAN can give a metal moments that are too large, or that the real one lacks, and can choose the wrong order."], "caution": "Some of these results are doubtful; see the notes after them.", "values": {"sites": {"Y": {"Vzz_1e21_V_per_m2": -6.95, "asymmetry": 0.34}, "Fe": {"Vzz_1e21_V_per_m2": -5.12, "asymmetry": 0.29, "Vzz_axis": "along ⟨100⟩"}, "Ge": {"Vzz_1e21_V_per_m2": 0.0}}}, "structure": {"cell": {"a": 9.772}, "sites": [["Y", "24g", 0, 0.1933, 0.2949], ["Fe", "12e", 0.1115, 0, 0.5], ["Ge", "2a", 0, 0, 0]], "relaxed_in": "r²SCAN", "starting_structure": "a guess, made by putting other elements into a known structure and scaling its cell"}, "ground_state": {"method": "r²SCAN", "program": "dft", "energy_above_hull_meV_per_atom": 125, "magnetic_order": "ferromagnetic"}, "notes_on_the_results": {"notes": ["By Löwdin's projections, Fe's d orbitals hold 6.83 electrons, and dxy + dx²−y² − (dxz + dyz)/2 − dz² is 0.00, with z along the axis of Vzz. These counts move charge from anions to cations, so they compare only between sites with like neighbours, and to about 0.03 electron. A positive imbalance makes Vzz more positive, but uneven p orbitals, which aren't counted, often outweigh it.", "At Y, a coarser mesh of k-points may change the gradient by up to a quarter, or by 0.04 × 10²¹ V/m² where it is small."]}, "run_times": {"this_property": ["r²SCAN single point with electric field gradients, 2 runs (19 atoms, spin-polarised): 99 s (6×6×6 k-mesh) and 1.7 min (8×8×8 k-mesh) on 16 vCPUs (Intel Xeon).", "r²SCAN single point (19 atoms, 6×6×6 k-mesh, spin-polarised): 50 s on 16 vCPUs (Intel Xeon).", "Together these used 67 vCPU-minutes."]}}